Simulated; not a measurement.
{"formula": "Ru2HfSi", "space_group": "Fm-3m", "property": "surface energy and band edges", "of": {"face": "(1 1 0)", "termination": "Ru2HfSi, with Ru2HfSi at 2.17 Å beneath it as cut"}, "method": {"name": "r²SCAN on a slab, with HSE06 for the band edges that are marked so", "program": "dft", "known_error": "In our tests on ten faces, ionisation energies were on average 0.4 eV off in HSE06 and 0.8 in r²SCAN, and up to 1.1 and 1.7 too low (MgO), and seven faces' affinities 0.3 and 0.4 eV off on average, and up to 0.9 and 1.2; the surface energy is untested."}, "notes": ["The band edges given are the crystal's own.", "The surface stress is rough: in our test on one face of a metal, it went from 0.8 to 1.9 N/m with the mesh and the thickness.", "The cut breaks 15.0 Hf–Si (3.07 Å), 15.0 Ru–Hf (2.66 Å) and 15.0 Ru–Si (2.66 Å) bonds per nm², besides 15.0 Ru–Ru (3.07 Å) contacts, for the two new faces together.", "The slab is bare and stoichiometric. A learned potential (PET-OMat) chose its cut and starting positions, from which r²SCAN relaxed it, with its middle held. A reconstruction may have been missed.", "The values leave out spin–orbit coupling.", "The remaining notes are on the crystal's structure and ground state.", "In an intermetallic compound, boride, carbide or silicide of a transition metal, the gap in r²SCAN can be too wide as well as too narrow."], "caution": "Some of these results are doubtful; see the notes after them.", "structure": {"cell": {"a": 6.146}, "sites": [["Ru", "8c", 0.25, 0.25, 0.25], ["Hf", "4a", 0, 0, 0], ["Si", "4b", 0.5, 0.5, 0.5]], "relaxed_in": "r²SCAN", "starting_structure": "a calculated one from the Open Quantum Materials Database", "slab": {"atoms": 40, "thickness_A": 21.7, "surface_cell": {"a": 4.35, "b": 6.15, "gamma": 90.0}}}, "values": {"surface_energy_J_per_m2": 2.39, "ionisation_energy_eV": 3.78, "electron_affinity_eV": 3.44, "ionisation_energy_hse06_eV": 3.79, "electron_affinity_hse06_eV": 2.95, "work_function_eV": 4.18, "gap_at_face_eV": 0.0, "tensile_surface_stress_averaged_over_directions_N_per_m": 4.6, "outer_atoms_move_out_from_slab_middle_A": {"Ru": -0.1, "Hf": 0.13, "Si": -0.07}}, "ground_state": {"method": "r²SCAN", "program": "dft", "energy_above_hull_meV_per_atom": 0, "magnetic_order": "none"}, "notes_on_the_results": {"notes": ["The face has states of its own at the Fermi level. Moments or a larger reconstruction could open a gap and lower the energy.", "In the slab's middle the Fermi level lies 0.4 eV under the crystal's gap. In a thick crystal, charge would pass between the face and the inside and bend the bands, so the ionisation energy and the affinity may be too low by about as much.", "The band edges in HSE06 rest on its gap for the crystal, of 0.84 eV. In our tests on eight semiconductors of Ru or Ir, HSE06's gaps were 0.3 eV wider than measured on average, and r²SCAN's were the nearer in six.", "HSE06 was run on a mesh that is coarse for a slab with no gap, so its band edges are less sure."]}, "run_times": {"this_property": ["The learned potential PET-OMat, first guess at the structure, which DFT may not use (4 atoms): 11 s on 4 vCPUs (AMD EPYC).", "The learned potential PET-OMat, screening and relaxations of candidate slabs, 3 runs (at most 128 atoms): from 23 s (1 face) to 87 s (8 faces) on 16 vCPUs (AMD EPYC), summing to 2.6 min.", "r²SCAN relaxation in a fixed cell, 12 runs (cell with vacuum): from 23 s (28 atoms, 54 k-points, 4 steps) to 2.3 min (48 atoms, 45 k-points, 5 steps) on 16 vCPUs (AMD EPYC), summing to 9.2 min.", "r²SCAN single point, 13 runs: from 19 s (40 atoms, 16 k-points, cell with vacuum) to 3.9 min (48 atoms, 104 k-points, cell with vacuum) on 16 vCPUs, summing to 16 min.", "r²SCAN single point, 9 runs: from 8 s (4 atoms, 490 k-points) to 90 s (8 atoms, 1,782 k-points) on 4 vCPUs, summing to 7.1 min.", "HSE06 single point (4 atoms, 6×6×6 k-mesh): 7 s on 16 vCPUs (AMD EPYC).", "r²SCAN single point with band energies, 2 runs (4 atoms, bands at 1 k-point): 4 s (6×6×6 k-mesh) and 4 s (7×7×7 k-mesh) on 4 vCPUs (AMD EPYC).", "r²SCAN single point with band energies (56 atoms, 81 k-points, bands at 16 k-points, cell with vacuum): 1.9 min on 16 vCPUs (AMD EPYC).", "HSE06 single point, 4 runs (cell with vacuum): from 1.7 min (32 atoms, 15 k-points) to 4.2 min (40 atoms, 16 k-points) on 16 vCPUs, summing to 9.8 min.", "Together these used 11 vCPU-hours.", "These runs were for 5 cuts of its faces together."]}}